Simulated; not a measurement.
{"formula": "BaCa2PbI8", "space_group": "P2/m", "property": "electric field gradients and quadrupole couplings", "method": {"name": "r²SCAN+rVV10", "program": "dft", "known_error": "In our tests on 74 crystals, 83 quadrupole couplings of various elements lay typically 10% from the measured ones, and within 25% four times in five, though small ones can be far off."}, "notes": ["The gradients are for atoms at rest. Vzz is the tensor's principal value of largest size. A coupling is the size of eQVzz/h, for the isotope's tabulated quadrupole moment Q (Stone, IAEA, INDC(NDS)-0833, 2021). A site's number counts its element's sites in the structure's order.", "Spin–orbit coupling is left out, which can move the gradients at and beside Pb and I. In our tests it moved some heavy elements' by next to nothing, and Bi's in Bi₂Se₃ by over half.", "We haven't compared a gradient at Pb with measurement, so the known error doesn't cover it.", "The remaining notes are on the crystal's structure and ground state.", "Without spin–orbit coupling, the gap in r²SCAN+rVV10 of a halide of Tl or Pb is typically about 10% too narrow.", "With spin–orbit coupling a gap in r²SCAN+rVV10 is usually too narrow, so it needn't be nearer the real one than the gap without."], "caution": "Some of these results are doubtful; see the notes after them.", "values": {"sites": {"Ba": {"Vzz_1e21_V_per_m2": 0.94, "asymmetry": 0.95, "isotope": "137Ba", "quadrupole_coupling_size_MHz": 5.37, "highest_NQR_line_MHz": 3.07}, "Ca": {"Vzz_1e21_V_per_m2": -0.45, "asymmetry": 0.86, "isotope": "43Ca", "quadrupole_coupling_size_MHz": 0.445, "highest_NQR_line_MHz": 0.088}, "Pb": {"Vzz_1e21_V_per_m2": 7.4, "asymmetry": 0.46}, "I1": {"Vzz_1e21_V_per_m2": -13.6, "asymmetry": 0.27, "Vzz_axis": "at 82° to its shortest bond (to Ca)", "isotope": "127I", "quadrupole_coupling_size_MHz": 226, "highest_NQR_line_MHz": 67.0}, "I2": {"Vzz_1e21_V_per_m2": -22.6, "asymmetry": 0.86, "Vzz_axis": "at 79° to its shortest bond (to Ca)", "isotope": "127I", "quadrupole_coupling_size_MHz": 376, "highest_NQR_line_MHz": 102}, "I3": {"Vzz_1e21_V_per_m2": 21.7, "asymmetry": 0.71, "Vzz_axis": "at 32° to its shortest bond (to Ca)", "isotope": "127I", "quadrupole_coupling_size_MHz": 361, "highest_NQR_line_MHz": 100}}}, "structure": {"cell": {"a": 7.257, "b": 9.453, "c": 7.728, "beta": 90.05}, "sites": [["Ba", "1a", 0, 0, 0], ["Ca", "2l", 0.5, 0.2557, 0.5], ["Pb", "1b", 0, 0.5, 0], ["I", "2m", 0.2624, 0, 0.6341], ["I", "2n", 0.2513, 0.5, 0.6489], ["I", "4o", 0.2668, 0.2636, 0.1602]], "relaxed_in": "r²SCAN+rVV10", "starting_structure": "a calculated one from the Alexandria database"}, "ground_state": {"method": "r²SCAN+rVV10", "program": "dft", "energy_above_hull_meV_per_atom": 65, "magnetic_order": "none"}, "notes_on_the_results": {"notes": ["By Löwdin's projections, I1's p orbital along the axis of Vzz holds 1.88 electrons, and the two across it 1.79 each on average; I2's p orbital along the axis of Vzz holds 1.91 electrons, and the two across it 1.76 each on average; I3's p orbital along the axis of Vzz holds 1.69 electrons, and the two across it 1.85 each on average. These counts move charge from anions to cations, so they compare only between sites with like neighbours, and to about 0.03 electron. In our tests an imbalance of under 0.2 electron followed the gradient poorly.", "Where the asymmetry is near 1, Vzz's sign and axis say little."]}, "run_times": {"this_property": ["r²SCAN+rVV10 single point with electric field gradients (12 atoms, 72 k-points): 15 s on 16 vCPUs (Intel Xeon).", "r²SCAN+rVV10 single point (12 atoms, 72 k-points): 25 s on 16 vCPUs (Intel Xeon).", "Together these used 11 vCPU-minutes."]}}